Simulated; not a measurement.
{"material": "amorphous Fe₈₅B₁₅", "nominal_atomic_percent": {"B": 15.0, "Fe": 85.0}, "how_its_cells_were_made": "The learned potential PET-OMat-S 1.0 cooled 4 melts of about 100 atoms (starting temperature 2400 to 2600 K) at 66 to 71 K/ps, with its pressure corrected to DFT's, to 45% of their starting temperature, and then to 300 K in a few ps. VASP, in r²SCAN at one k-point, with collinear spin from a ferromagnetic start, then relaxed each glass's atoms and volume at 0 K. So fast a quench leaves more disorder than a real glass has, and the composition may really crystallise or unmix.", "cell": "Number 4 of 4. One cell's values scatter about the glass's.", "atoms_in_the_cell": {"B": 14, "Fe": 83}, "structure": {"method": "A learned potential's quench, relaxed in r²SCAN by VASP.", "cubic_cell_side_angstrom": 10.227, "positions_angstrom": {"B": [[7.53, 5.6, 9.13], [6.63, 7.2, 9.25], [2.12, 3.94, 8.11], [8.4, 4.02, 5.91], [3.76, 8.88, 6.45], [5.42, 3.66, 6.32], [8.01, 7.84, 5.72], [9.12, 0.61, 4.97], [3.87, 9.3, 1.13], [3.93, 1.6, 9.7], [10.15, 7.96, 3.19], [8.65, 9.48, 9.98], [7.59, 9.76, 2.64], [1.18, 0.36, 8.38]], "Fe": [[4.14, 4.13, 4.54], [9.73, 7.88, 7.44], [1.96, 7.58, 3.25], [3.58, 3.72, 9.85], [7.17, 0.82, 4.26], [3.8, 4.5, 7.19], [4.96, 10.18, 5.18], [1.78, 2.23, 0.04], [7.51, 6.8, 7.37], [2.58, 7.64, 0.58], [6.69, 3.63, 4.65], [3.27, 3.33, 2.14], [5.41, 5.56, 8.69], [5.31, 0.1, 10.08], [0.08, 4.55, 5.57], [10.16, 5.63, 3.15], [9.49, 3.12, 1.4], [6.44, 8.44, 4.1], [1.65, 5.03, 1.16], [0.11, 9.98, 6.41], [2.91, 5.93, 9.09], [7.11, 4.03, 7.52], [7.69, 0.9, 0.62], [5.4, 2.26, 0.81], [1.97, 8.19, 5.62], [1.57, 9.72, 1.7], [2.8, 10.04, 9.65], [8.06, 5.78, 4.93], [8.23, 7.17, 2.49], [2.08, 3.35, 6.04], [3.52, 9.53, 3.36], [4.78, 7.7, 2.11], [5.64, 0.0, 2.28], [0.55, 1.85, 5.04], [8.69, 2.08, 6.48], [2.17, 8.38, 8.06], [4.34, 5.66, 0.77], [2.26, 5.77, 5.02], [9.23, 5.16, 7.79], [7.62, 9.79, 6.41], [10.1, 7.13, 5.17], [4.79, 0.14, 7.73], [3.73, 6.87, 6.98], [5.18, 2.74, 8.35], [0.49, 8.94, 9.72], [5.94, 6.06, 3.5], [5.52, 4.13, 2.26], [2.82, 1.98, 8.1], [8.75, 8.99, 4.23], [8.91, 2.86, 9.13], [9.26, 0.98, 2.86], [7.24, 2.39, 2.43], [4.2, 7.47, 4.66], [7.86, 4.76, 2.54], [9.3, 9.18, 1.65], [4.09, 2.12, 6.04], [2.76, 1.61, 4.14], [0.54, 2.24, 7.62], [5.02, 1.97, 3.5], [3.33, 5.7, 2.85], [9.12, 5.29, 0.46], [6.66, 6.15, 0.83], [1.5, 3.88, 3.64], [6.36, 1.78, 6.28], [1.16, 1.88, 2.41], [6.92, 8.62, 0.89], [8.65, 7.43, 9.79], [3.48, 1.06, 1.5], [5.71, 5.74, 5.94], [5.72, 8.19, 6.7], [7.01, 9.16, 8.7], [7.06, 1.42, 8.55], [2.43, 0.32, 6.41], [9.07, 3.22, 3.99], [4.67, 7.97, 9.53], [9.16, 0.35, 8.35], [0.66, 6.58, 9.33], [1.37, 5.89, 7.17], [0.34, 7.2, 1.34], [7.06, 3.81, 0.09], [0.67, 4.19, 9.38], [10.12, 0.92, 0.26], [0.81, 9.78, 4.04]]}}, "density": {"method": "The volume that VASP's r²SCAN gave after the learned potential's quench.", "known_error": "Against 31 measured amorphous metals it was 3% high on average, and its root-mean-square error in a change was 9%.", "g_per_cm3": 7.43}}